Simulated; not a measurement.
{"molecule": "NbCl5(C2H4)", "what": "The cross section and rate for the ionisation of pentachloro(ethylene)niobium by electrons, with its polarisability, in the gas", "formula": "C2H4Cl5Nb", "ligands": {"C2H4": "ethylene"}, "about": "Each species is calculated as one molecule in vacuum, in its lowest form found. Molecules are chosen to fill series, and some have never been made.", "series": ["The ions of MCl5(C2H4), in the gas", "The ions of NbCl5L (L neutral), in the gas"], "method": {"structure": "The lowest form found of the neutral, a singlet, from starts that the learned potential OrbMol-v2 proposed. It was relaxed in ωB97X-D3(BJ), in PySCF.", "cross_section": "The binary-encounter-Bethe (BEB) model of Kim and Rudd (Phys. Rev. A 50, 3954), a formula with no fitted constant, on the binding and kinetic energies of Hartree–Fock orbitals from PySCF 2.15.1. Those are in def2-TZVP. The level with the largest share (97%) of the orbital that ωB97X-D3(BJ)'s ion lacks is moved to ωB97M-V's vertical ionisation energy, as is any that lies above that, and the others keep Hartree–Fock's energies, which are often too deep. The rates depend strongly on those levels, so they're rougher than the peak. It's the total over all the ions that a collision gives, but leaves out excitation followed by autoionisation. Orbitals of like energies are listed together. Atoms beyond Ne have that basis uncontracted, and SBKJC core potentials, after Huo and Kim (Chem. Phys. Lett. 319, 576). Ionisation from those cores is left out.", "on_G₀W₀'s_levels": "The same sum, on ωB97X-D3(BJ)'s orbitals in that basis, with their binding energies from PySCF's G₀W₀ (density-fitted, by analytic continuation), and with no level moved. Each estimates a band of the photoelectron spectrum, without spin–orbit coupling, though beyond about 20 eV a real band often breaks up into satellites. Levels that DFT puts deeper than 40 eV only keep DFT's energies, and are marked so. A level's make-up is Löwdin's, in the free atoms' orbitals.", "dipole_and_polarisability": "ωB97M-V without its VV10 term, in PySCF, with all electrons in x2c-TZVPPall and diffuse functions. The polarisability is the electronic part alone, from the dipole in small static fields."}, "checks_against_measurements": ["On 1 measured peak cross section of a transition metal's compound, BEB on Hartree–Fock's levels is off by 0.30 Å² (2.0%), but that is too few to judge. BEB on G₀W₀'s levels is off by 9.7%.", "The rates, and the cross sections away from the peak, aren't checked.", "On 23 measured first photoelectron bands of transition metals' compounds (mostly closed shells), G₀W₀ is off by a mean of 0.25 eV (2.6%) and at most 0.7 eV, which passes the limit of 5% that was set beforehand. Their deeper levels aren't checked.", "On 16 measured polarisabilities (of hydrides, halides, three metallocenes and OsO4), ωB97M-V is off by a mean of 0.31 Å³ (3.6%), which passes the limit of 6% that was set beforehand, as do its trends. It had no case like this one, so this counts as unchecked."], "vertical_ionisation_energy_eV": {"ωB97M-V": 10.62, "PBE0-D3(BJ)": 10.32, "r²SCAN-D4": 9.96, "B2GP-PLYP-D3(BJ)": 10.6}, "Hartree–Fock_orbitals_[binding_eV,kinetic_eV,electrons]": [[11.3, 27.8, 2, "moved to the ionisation energy"], [11.8, 26.2, 2], [12.5, 24.9, 8], [12.8, 24.7, 2], [14.1, 23.7, 6], [14.7, 27.0, 2], [14.9, 22.8, 4], [15.5, 23.8, 4], [15.9, 28.2, 4], [17.3, 34.5, 2], [18.8, 25.2, 2], [22.8, 33.9, 2], [29.4, 16.2, 6], [29.5, 37.4, 2], [30.3, 16.9, 4], [51.1, 45.8, 6], [80.9, 31.4, 2], [306.9, 435.9, 4]], "BEB_cross_section_Å²": {"12 eV": 0.194, "15 eV": 2.14, "20 eV": 7.76, "30 eV": 15.5, "50 eV": 21.9, "70 eV": 23.2, "100 eV": 22.6, "200 eV": 17.7, "500 eV": 10.3, "1000 eV": 6.22}, "its_peak": {"eV": 74, "Å²": 23.3}, "BEB_rate_coefficient_for_Maxwellian_electrons_m³_per_s": {"kT = 2 eV": {"value": 3.1e-16, "with_the_methods'_highest_and_lowest_ionisation_energies": [3.1e-16, 3.5e-16]}, "kT = 3 eV": {"value": 3.3e-15, "with_the_methods'_highest_and_lowest_ionisation_energies": [3.3e-15, 3.5e-15]}, "kT = 5 eV": {"value": 2.6e-14, "with_the_methods'_highest_and_lowest_ionisation_energies": [2.6e-14, 2.7e-14]}, "kT = 10 eV": {"value": 1.5e-13, "with_the_methods'_highest_and_lowest_ionisation_energies": [1.5e-13, 1.5e-13]}}, "on_G₀W₀'s_levels": {"G₀W₀_levels_[binding_eV,kinetic_eV,electrons,make-up]": [[10.8, 26.5, 2, "100% Cl 3p"], [10.8, 29.0, 2, "53% C 2p, 45% Cl 3p"], [11.5, 25.2, 8, "99% Cl 3p"], [11.7, 25.0, 2, "99% Cl 3p"], [12.8, 24.1, 6, "85% Cl 3p"], [13.5, 23.9, 4, "72% Cl 3p, 26% Nb 4d"], [13.6, 29.1, 2, "43% C 2p, 40% H 1s"], [14.1, 23.0, 4, "70% Cl 3p"], [14.2, 29.3, 4, "66% Cl 3p, 26% Nb 4d"], [15.7, 34.8, 2, "68% C 2p, 25% H 1s"], [17.2, 25.4, 2, "65% C 2p, 27% H 1s"], [20.4, 34.6, 2, "35% H 1s, 34% C 2s"], [24.6, 16.3, 6, "93% Cl 3s"], [25.4, 16.4, 4, "80% Cl 3s"], [25.4, 39.3, 2, "59% C 2s"], [45.4, 45.5, 6, "97% Nb 4p", "DFT's"], [70.8, 31.4, 2, "97% Nb 4s", "DFT's"], [280.7, 435.4, 4, "99% C 1s", "DFT's"]], "BEB_cross_section_Å²": {"12 eV": 0.54, "15 eV": 3.94, "20 eV": 10.7, "30 eV": 19.5, "50 eV": 26.3, "70 eV": 27.3, "100 eV": 26.2, "200 eV": 20.3, "500 eV": 11.6, "1000 eV": 6.99}, "its_peak": {"eV": 69, "Å²": 27.3}, "BEB_rate_coefficient_for_Maxwellian_electrons_m³_per_s": {"kT = 2 eV": 5.3e-16, "kT = 3 eV": 5.1e-15, "kT = 5 eV": 3.6e-14, "kT = 10 eV": 1.9e-13}, "agreement": "Its first level, at 10.78 eV, is 1% above ωB97M-V's vertical ionisation energy without its spin–orbit shift. Its peak is 18% above that on Hartree–Fock's levels, and its rate at kT = 3 eV is 55% above theirs."}, "in_ωB97M-V": {"dipole_moment_D": 1.81, "mean_polarisability_Å³": 21.8}, "atoms_in_ωB97X-D3(BJ)_Å": "Nb 0.000 0.000 0.000; Cl 0.795 -2.105 -0.530; Cl -2.114 -0.702 -0.581; Cl 2.111 0.839 -0.368; Cl -0.795 2.169 0.087; Cl 0.003 -0.316 2.208; C -0.239 1.021 -2.745; C 0.226 -0.218 -2.922; H 0.431 1.867 -2.645; H -1.302 1.229 -2.731; H 1.289 -0.421 -2.972; H -0.444 -1.059 -3.057", "run_times": ["ωB97X-D3(BJ) relaxations of a neutral species, with its vibrations, and its single points in four functionals and with spin–orbit coupling, and its ions at that structure, its Hartree–Fock orbitals and its dipole in small fields, in PySCF (12 atoms): 3,229 s on 8 vCPUs (AMD EPYC).", "ωB97X-D3(BJ) single points of a neutral and its cation, with the neutral's Hartree–Fock orbitals and G0W0 levels, in PySCF (12 atoms): 194 s on 8 vCPUs (AMD EPYC)."]}